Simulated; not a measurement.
{"formula": "Y(CN2)F", "space_group": "P2_1/m", "property": "refractive index and optical absorption", "method": {"name": "r²SCAN by independent particles, moved to HSE06's gap, without excitons, local fields, phonons or spin–orbit coupling", "program": "dft", "known_error": "In our tests on 54 crystals with direct gaps over 1.2 eV, it missed the refractive index measured below the gap by 3% on average, while Abbe numbers were about a quarter too high, and absorption near the edge was often only half the measured."}, "notes": ["Local fields, which are strong in a molecule or a molecular ion, would lower the index most along its bonds, and can halve the birefringence.", "The onsets rest on HSE06's gap, which is too narrow in such halides, and leave out excitons, which lower a real edge and so take back part of that error. In our tests on five, that gap lay from 1.5 eV under the measured edge of absorption to 0.3 above it.", "Coordinates of k are in the reciprocal axes of the conventional cell.", "The remaining notes are on the crystal's structure and ground state.", "The gap in r²SCAN is typically 20 to 30% too narrow, by our tests."], "structure": {"cell": {"a": 5.421, "b": 3.504, "c": 6.452, "beta": 97.38}, "sites": [["Y", "2e", 0.1443, 0.25, 0.2687], ["C", "2e", 0.3517, 0.25, 0.8318], ["N", "2e", 0.1381, 0.25, 0.8803], ["N", "2e", 0.5595, 0.25, 0.7831], ["F", "2e", 0.8346, 0.25, 0.4867]], "relaxed_in": "r²SCAN", "starting_structure": "a calculated one from the Alexandria database"}, "values": {"refractive_index_at_long_wavelengths": 1.96, "electronic_permittivity": 3.85, "refractive_index_at_589_nm": 2.01, "refractive_index_at_589_nm_by_polarisation": {"at 22° from c": 1.75, "along b": 1.81, "at 15° from a": 2.4}, "birefringence_at_long_wavelengths": 0.592, "birefringence_at_589_nm": 0.648, "abbe_number": 31, "onset_of_direct_absorption_at_1_per_μm_eV": 4.81, "onset_above_band_gap_eV": 0.25, "onset_of_direct_absorption_at_10_per_μm_eV": 5.45, "direct_absorption_at_589_nm_per_μm": 0, "efficiency_of_an_ideal_solar_cell_0.5_μm_thick_by_direct_absorption_percent": 0.0}, "ground_state": {"method": "r²SCAN", "program": "dft", "energy_above_hull_meV_per_atom": 12, "magnetic_order": "none"}, "notes_on_the_results": {"notes": ["Every transition is moved up by 0.82 eV, which makes the least direct gap 4.56 eV, as in HSE06. That is also its band gap, to within 0.02 eV.", "The transition across r²SCAN's least direct gap, at the zone-boundary point k = (0.5, 0, 0), is forbidden or nearly so: its Kane energy 2|p|²/m is under 0.01 eV. The first transition at that point whose mean Kane energy is 1 eV or more lies 0.99 eV higher.", "Some polarisation reaches 1 per μm at 4.78 eV, and at 5.51 eV all of them do, a spread of 0.73 eV. The first polarisation lies along b and the last at 19° from c, 90° apart.", "Up to 12 eV, the mean ε₂, smoothed, has a peak of 7.7 at 7.3 eV."]}, "run_times": {"this_property": ["HSE06 single point with band energies (10 atoms, 48 k-points, bands at 1 k-point): 11 s on 16 vCPUs (AMD EPYC).", "r²SCAN single point with independent-particle optics, 2 runs (10 atoms, 120 k-points): 10 s (1 k-point for the optics, 27 empty bands) and 3.2 min (38 empty bands) on 4 vCPUs (AMD EPYC).", "Together these used 16 vCPU-minutes."]}}